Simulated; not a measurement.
{"formula": "Zr4PN2", "space_group": "Cmcm", "property": "orbital make-up of the electronic states", "method": {"name": "r²SCAN, with Löwdin's projections of the states", "program": "our DFT code", "known_error": "In our tests on 61 crystals, our DFT code and VASP agreed within 0.05 eV on a centre and 1 point on a share nine times in ten, but another choice of orbitals often changes a share by 10 to 60% of itself, and typically moves a centre by 0.1 eV, or by 0.3 for an early metal's d and 0.7 for a metal's p."}, "notes": ["Our DFT code projects the states on free atoms' orbitals, made orthogonal by Löwdin's method, and our own script averages over energy, so counts and shares are approximate.", "A shell's centre is the mean energy of the middle 80% of its filled states, over all its element's atoms, and its marks are the means around their 10% and 90% points. Its count includes its share of the bonds, so a formally empty shell has one too.", "What a shell has below the lowest energy that is counted, as in the 2s bands of N, O and F, is left out, so its count can be short.", "Energies are from the Fermi level, and states are counted down to −12 eV. A shell may have gaps between its marks, so its centre is a mean and needn't be a level. Weight in a distant band can pull a mark far out, and the centre too.", "Densities of states are of both spins, and are converged to about 5%, except beside narrow peaks and in dips. Those at the Fermi level are averaged over about 0.1 eV, so beside a steep edge they take in its tail.", "The rest of the states lies in shells that aren't named, such as most elements' outer s, or in no orbital, as between the atoms. Most metals' empty p shells aren't projected on, so their neighbours' counts and shares take in part of that weight."], "values": {"filled_shells": {"Zr 4d": {"electrons_per_atom": 2.8, "centre_eV": -3.01, "lower_mark_eV": -6.0, "upper_mark_eV": -0.5}, "P 3p": {"electrons_per_atom": 3.7, "centre_eV": -4.49, "lower_mark_eV": -6.0, "upper_mark_eV": -3.0}, "N 2p": {"electrons_per_atom": 4.1, "centre_eV": -5.05, "lower_mark_eV": -6.2, "upper_mark_eV": -3.8}}, "states_at_the_fermi_level_per_eV_per_atom": 0.41, "mean_states_per_eV_per_atom_in_ranges_from_the_fermi_level": {"−1.5 to 0 eV": 0.43, "−0.3 to 0 eV": 0.44, "0 to 0.3 eV": 0.48, "0 to 1.5 eV": 0.49}, "shares_at_the_fermi_level_percent": {"Zr 4d": 83, "N 2p": 6, "P 3p": 3, "the rest": 8}, "states_at_the_fermi_level_per_eV_per_atom_of_its_element": {"Zr 4d": 0.59, "P 3p": 0.078, "N 2p": 0.083}}, "structure": {"cell": {"a": 3.394, "b": 10.863, "c": 11.417}, "sites": [["Zr", "4a", 0, 0, 0], ["Zr", "4c", 0, 0.4279, 0.25], ["Zr", "8f", 0, 0.2718, 0.6099], ["P", "4c", 0, 0.1085, 0.25], ["N", "8f", 0, 0.3644, 0.0634]], "relaxed_in": "r²SCAN", "starting_structure": "a calculated one from the Alexandria database"}, "ground_state": {"method": "r²SCAN", "program": "our DFT code", "energy_above_hull_meV_per_atom": 97, "magnetic_order": "none"}, "notes_on_the_results": {"notes": ["Within 1.5 eV of the Fermi level the density of states, per eV and atom and averaged over about 0.1 eV, is highest (0.61) at the upper end of that range. Within 1.5 eV of the Fermi level it is lowest (0.25) at −0.60 eV."]}, "run_times": {"this_property": ["Our DFT code, r²SCAN single point with density of states (14 atoms, 363 k-points, 2,400-point k-mesh for the density of states): 77 s on 16 vCPUs (Intel Xeon)."]}}